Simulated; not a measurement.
{"subject": "Diffusion of one Sb adatom on α-quartz SiO₂(0001) with 9.7 geminal silanols per nm²", "series": ["Adatoms on α-quartz SiO₂(0001) with 9.7 geminal silanols per nm², in which the adatom changes"], "substrate": "The cell has H₂₈O₈₄Si₃₅ and one adatom, in 12.88 × 12.88 Å at 120°, and is 24.8 Å high. The slab was cut from the bulk crystal, with five planes of Si. Its lowest layers are held at the bulk's places, and their cut bonds are capped with OH. Its top was annealed with the learned potential PET-MAD-S 1.6, and r²SCAN+rVV10 then chose among several forms. Its lattice constants are r²SCAN+rVV10's. The clean slab was relaxed in each semilocal method, also from one random shake, which found nothing lower by over 0.02 eV.", "method": {"r²SCAN+rVV10": "Plane-wave PAW in the DFT code, with a cutoff of 570 eV (the middle of a smooth one), 2 × 2 k-points centred on Γ, Gaussian smearing of 0.01 eV extrapolated to zero, and a dipole correction. Spin is collinear, with a free moment. Each site and saddle is converged to 0.03 eV/Å on DFT's own forces, and each saddle's DFT curvature along its path is negative or nearly zero, unless a doubt says otherwise. Forces had an SCF tolerance of 1e-6 eV an atom, which is looser than the default. Each energy had the default, and the program's search for lower electronic states.", "rev-vdW-DF2": "Converged in the same way in the same cell, with a cutoff of 510 eV. Its points began at r²SCAN+rVV10's, and it had no search of its own for other sites or paths.", "PBEsol": "Converged in the same way in the same cell, with a cutoff of 510 eV. Its points began at r²SCAN+rVV10's, and it had no search of its own for other sites or paths.", "HSE06+D3(BJ)": "Single points on r²SCAN+rVV10's structures, at 510 eV, with the search for lower electronic states. D3 has its published weights, under which its coefficients can jump along a path, so the barriers are HSE06's without it. Only each route's highest saddle was repeated.", "search": "The learned potential PET-MAD-S v1.6.0 and then PET-OMat-S v1.0.0, corrected to this case's 312 r²SCAN+rVV10 points, proposed the structures. From 14 unlike places it found 57 sites and traced 70 paths between sites. Exchange with the surface's atoms isn't covered. Every energy here is DFT's, but which sites a saddle joins, and the stability of each point in other directions, rest on that corrected potential. Two uncorrected potentials also relaxed starts on and between the surface's caps. DFT tried 4 proposals of theirs, which gave no site under the lowest until then. Routes that stop at a minimum beneath the surface weren't sought.", "left_out": "The energies have no zero-point or thermal part, and no spin–orbit coupling. The cell is neutral, and the surface has no defects but those named."}, "known_errors": ["Against 87 measured barriers on flat faces, mostly of metals, r²SCAN+rVV10's median error is 26% (0.08 eV), more often too high than too low, which misses our mark of 20%. Between cases that share an adatom or a substrate and differ by over 0.1 eV, it has the right order in 169 of 186 pairs, with a mean error of 47% of the mean difference. The measurements have errors too, and those of different laboratories sometimes differ severalfold. Only 9 of them aren't on metals (Ge(001), Si(001), TiO2(110), graphene), and there the median error is 31% (0.09 eV), or 26% in PBEsol.", "Against 26 measured adsorption energies of metal atoms, nearly all on metals, r²SCAN+rVV10's median error is 26% (0.53 eV; always guessing the measured median gives 15%), and it binds too strongly in 21. That misses our mark of 10%.", "A harder search from other starts, begun on another potential, was made for 19 random cases of this sort (4 slower ones, on the less symmetric faces above all, had not ended, and may do worse). It changed 1 of 18 barriers by over 0.03 eV (+0.12 eV), and 3 more had a value in only one of the searches. Rearranged structures are only met by chance, and it met one over 0.1 eV below the usual search's lowest in 4 of those cases. In one its lowest site was 0.1 eV (3%) lower.", "Thicker or wider slabs of this sort weren't tried with an adatom."], "meanings": "An adsorption energy is from the clean slab and the free atom, and is negative where the atom binds. A barrier for hopping is the highest saddle on the lowest route that was found from the adatom's lowest site to a copy of it, less that site's energy. A structure counts as rearranged, and not as a site, if an atom of the slab has left its place, or if the adatom lies over 2 Å below where it would touch the slab from above (by covalent radii). The capping O isn't counted in that height, so a site may lie between the caps or under them. At a site no such O has come off the slab. Hydrogen isn't counted in that height, and at a site the hydrogens may have turned, and one may have left its atom, by up to 4.2 Å.", "doubts": ["Some of these results are doubtful; see the notes after them."], "energies_eV": {"adsorption energy at the search's lowest site, which is only metastable": {"r²SCAN+rVV10": -0.176, "rev-vdW-DF2": -0.16, "PBEsol": -0.033, "HSE06+D3(BJ)": -0.234}, "adsorption energy in a structure with a surface bond to H opened": {"r²SCAN+rVV10": -0.798, "rev-vdW-DF2": -0.935, "PBEsol": -0.843}}, "not_found": ["r²SCAN+rVV10 has no barrier for hopping in the easiest direction, as its search ended with no route whose site and highest saddle it had both matched to converged ones."], "agreement_between_methods": ["The adsorption energy spans 0.201 eV among these 4 methods, or 133% of their mean size.", "The adsorption energy in a structure with a surface bond to H opened spans 0.137 eV among these 3 methods, or 16% of their mean size.", "They agree on the sign of each energy that more than one of them gives."], "sites_and_saddles_in_r²SCAN+rVV10": {"lowest site": {"nearest_neighbours_A": "1 H at 3.55, 1 H at 3.58, 1 H at 3.62, 1 O at 3.77, 1 H at 3.78, 1 O at 3.87, 1 O at 3.88, 1 O at 3.99, 1 O at 4.06, 1 O at 4.07, 1 O at 4.15, 1 Si at 4.25, 1 Si at 4.47", "height_over_the_clean_slab's_outermost_atom_A": 2.6, "most_displaced_atom_of_the_slab_but_any_H_that_keeps_its_bond": "O, by 0.02 Å", "adatom's_Bader_charge_e": 0.04, "adatom's_Hirshfeld_moment_muB": 2.83, "cell's_moment_muB": 3.0, "highest_filled_and_lowest_empty_level_at_the_sampled_k_points_from_the_vacuum_eV": {"r²SCAN+rVV10": [-5.78, -3.17], "HSE06+D3(BJ)": [-6.08, -3.09]}, "atoms_around_the_adatom_A": "Sb 0.00 0.00 0.00; H 2.28 -0.35 -2.70; H 0.08 2.47 -2.60; H 0.99 -2.31 -2.60; O -2.67 -0.53 -2.61; H -2.33 1.24 -2.71; O 1.03 2.67 -2.60; O 1.95 -2.12 -2.60; O 2.69 0.52 -2.90; O -1.92 2.11 -2.90; O -1.00 -2.67 -2.90; O -0.49 -0.52 -4.09"}, "structure with a surface bond to H opened": {"found": "Apart from the search, by a relaxation that began with the atom inside such a bond. Here one O–H bond has gone from 0.97 to 2.69 Å, with that H 1.73 Å from the adatom. Any other method relaxed this structure.", "nearest_neighbours_A": "1 H at 1.73, 1 O at 2.01", "height_over_the_clean_slab's_outermost_atom_A": 1.81, "most_displaced_atom_of_the_slab_but_any_H_that_keeps_its_bond": "H, by 3.15 Å, with its neighbours 1 Sb at 1.73 Å", "adatom's_Hirshfeld_moment_muB": 0.87, "atoms_around_the_adatom_A": "Sb 0.00 0.00 0.00; H 1.47 -0.65 0.64; O 0.91 0.56 -1.70; O -2.38 -0.04 -2.12; H 1.12 2.31 -1.94; Si 1.71 -0.33 -2.79; H -2.80 -0.90 -1.98; O 2.44 -1.62 -2.12; H 2.03 -2.50 -1.96; O 1.49 3.20 -2.10; O 0.73 -0.65 -4.04"}}, "clean_surface": {"band_edges_on_a_Γ_centred_3x3_mesh_from_the_vacuum_eV": {"r²SCAN+rVV10": [-8.37, -1.91], "HSE06+D3(BJ)": [-9.29, -1.64]}, "the_same_at_the_k_points_of_the_adatom's_runs,_which_can_miss_the_edges": {"r²SCAN+rVV10": [-8.36, -1.91], "HSE06+D3(BJ)": [-9.28, -1.64]}}, "free_atom": {"moment_muB": {"r²SCAN+rVV10": 3.0, "rev-vdW-DF2": 3.0, "PBEsol": 3.0, "HSE06+D3(BJ)": 3.0}}, "notes_on_the_results": {"doubts": ["The search's lowest site opens no bond of the surface's caps. A separate start, with the atom inside one of the surface's bonds to H, ended with one O–H bond open, 0.62 eV lower in r²SCAN+rVV10. So any barriers are those of a metastable adatom, and the barrier to that reaction wasn't calculated.", "The search in r²SCAN+rVV10 stopped at its limit of paths or time, with rival routes untraced, so a barrier may be too high."]}, "run_times": ["r²SCAN+rVV10 relaxation of a clean slab (147 atoms): 150 s on 16 vCPUs (AMD EPYC).", "search for sites and paths on the learned potential PET-MAD-S v1.6.0 (148 atoms): 2,799 s on 16 vCPUs (AMD EPYC).", "r²SCAN+rVV10 single points that steer the search in the DFT code, 24 runs (148 atoms): 233 to 868 s each on 16 vCPUs (AMD EPYC, AMD EPYC 9755, Intel Xeon, Intel Xeon 6975P-C, Intel Xeon Platinum 8488C).", "search for sites and paths on the learned potential PET-OMat-S v1.0.0, corrected to the DFT points so far, 12 runs (148 atoms): 6,021 to 9,903 s each on 16 vCPUs (AMD EPYC, Intel Xeon).", "r²SCAN+rVV10 points that settle a minimum, and its search for lower states, in the DFT code (148 atoms): 2,220 s on 16 vCPUs (Intel Xeon).", "r²SCAN+rVV10 single points that steer the search in the DFT code, 28 runs (148 atoms): 13 to 31 s each on one H100.", "r²SCAN+rVV10 points that settle a minimum, and its search for lower states, in the DFT code, 12 runs (148 atoms): 71 to 193 s each on one H100.", "r²SCAN+rVV10 points that settle a saddle, and its search for lower states, in the DFT code, 11 runs (148 atoms): 46 to 144 s each on one H100.", "search for sites between the caps, on the learned potential PET-MAD-S v1.6.0 (148 atoms): 119 s on 16 vCPUs (Intel Xeon).", "search for sites between the caps, on the learned potential PET-OMat-S v1.0.0 (148 atoms): 165 s on 16 vCPUs (AMD EPYC).", "r²SCAN+rVV10 single point of a clean slab, with the search for lower states, in the DFT code (147 atoms): 100 s on 16 vCPUs (AMD EPYC).", "r²SCAN+rVV10 states of a free atom in the DFT code (1 atoms): 58 s on 8 vCPUs (AMD EPYC).", "r²SCAN+rVV10 single point of a clean slab, for its band edges, in the DFT code (147 atoms): 8 s on one H200.", "rev-vdW-DF2 relaxation of a clean slab, 2 runs (147 atoms): 79 to 175 s each on 16 vCPUs (AMD EPYC).", "rev-vdW-DF2 points that settle a minimum, and its search for lower states, in the DFT code, 2 runs (148 atoms): 62 to 68 s each on one H100.", "PBEsol relaxation of a clean slab, 2 runs (147 atoms): 68 to 172 s each on 16 vCPUs (AMD EPYC).", "PBEsol points that settle a minimum, and its search for lower states, in the DFT code, 2 runs (148 atoms): 46 to 61 s each on one H100.", "rev-vdW-DF2 single point of a clean slab, with the search for lower states, in the DFT code (147 atoms): 112 s on 16 vCPUs (AMD EPYC).", "rev-vdW-DF2 states of a free atom in the DFT code (1 atoms): 109 s on 8 vCPUs (Intel Xeon).", "PBEsol single point of a clean slab, with the search for lower states, in the DFT code (147 atoms): 172 s on 16 vCPUs (AMD EPYC).", "PBEsol states of a free atom in the DFT code (1 atoms): 46 s on 8 vCPUs (Intel Xeon).", "HSE06+D3(BJ) single point of a clean slab, with the search for lower states, in the DFT code (147 atoms): 44 s on one H100.", "HSE06+D3(BJ) states of a free atom in the DFT code (1 atoms): 38 s on 8 vCPUs (Intel Xeon).", "HSE06+D3(BJ) single point of a clean slab, for its band edges, in the DFT code (147 atoms): 13 s on one H100.", "HSE06+D3(BJ) single points, with the search for lower states, in the DFT code (148 atoms): 60 s on one H100."]}